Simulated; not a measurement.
{"formula": "Rb2(OH)Br", "space_group": "P2_1/m", "property": "point defect", "of": {"defect": "Br on O's site"}, "method": {"name": "HSE06 supercell at one k-point, with the atoms held where r²SCAN+rVV10 left them after a search in PBEsol, and corrected for its size", "program": "VASP 6.6.1, with our DFT code for the band gap and the permittivities, and pydefect 0.10.1 for the correction"}, "notes": ["Charges from +1 to −1 were calculated, in a supercell of 50 atoms whose images lie 10.3 Å apart. There, at one mean-value k-point, away from Γ, VASP relaxed eleven defect structures with PBEsol, and then, with r²SCAN+rVV10, the best at each charge that the defect held. A relaxation stops, often at its first step in the second functional, once it is predicted to gain under 4 meV more in the first or 8 meV in the second, and that gain is counted. One that runs out of steps may have up to 50 meV left. The size correction (after Kumagai and Oba) uses a static permittivity of 4.9 to 6.2 by axis.", "Only the nearest neighbours are listed, so longer bonds may be left out.", "The remaining notes are on the crystal's structure and ground state.", "The gap in r²SCAN+rVV10 is typically 20 to 30% too narrow, by our tests."], "caution": "Some of these results are doubtful; see the notes after them.", "values": {"host_band_gap_eV": 5.05, "stable_charges": [1, 0, -1], "transition_levels": [{"charges": "+1/0", "above_valence_band_eV": 3.51, "below_conduction_band_eV": 1.54}, {"charges": "0/-1", "above_valence_band_eV": 3.68, "below_conduction_band_eV": 1.37}]}, "structure": {"cell": {"a": 6.848, "b": 4.43, "c": 8.845, "beta": 108.38}, "sites": [["Rb", "2e", 0.207, 0.25, 0.3831], ["Rb", "2e", 0.2175, 0.25, 0.9643], ["O", "2e", 0.808, 0.25, 0.8291], ["H", "2e", 0.6595, 0.25, 0.7886], ["Br", "2e", 0.6764, 0.25, 0.3016]], "relaxed_in": "r²SCAN+rVV10", "starting_structure": "a calculated one from the Materials Project"}, "ground_state": {"method": "r²SCAN+rVV10", "program": "our DFT code", "energy_above_hull_meV_per_atom": 9, "magnetic_order": "none"}, "notes_on_the_results": {"notes": ["VASP then ran HSE06 on three of the defect's structures and on the perfect cell, with the atoms held. Those are the states that were stable in r²SCAN or might become so, and the hybrid hasn't tested any other charge. The valence-band top is the perfect cell's highest level, moved by r²SCAN's step from its k-point to the true top, and the gap of 5.0 eV is HSE06's by our DFT code.", "As the Fermi level rises through the gap, the defect's charge goes from +1 to 0, then −1. (+1/0) lies 3.51 eV above the valence-band top and 1.54 eV below the conduction-band bottom. (0/−1) lies 3.68 eV above the valence-band top and 1.37 eV below the conduction-band bottom.", "Counting from the valence-band top, the study from r²SCAN+rVV10's energies, in the same gap, has (+1/0) at 3.25 eV; (0/−1) at 3.67 eV.", "At a charge of +1, it has 1 H at 1.71 Å, where O had 1 H at 0.97 Å, and lies 0.5 Å off the site, and one H atom has moved 1.4 Å away from the defect's site. At a charge of 0, with one unpaired electron and 83% of the atoms' spin on one H and one Br, it has 1 H at 2.21 Å and 2 Rb at 3.12 to 3.16 Å, where O had 1 H at 0.97 Å and 2 Rb at 2.91 Å, and lies 0.3 Å off the site, and one H atom has moved 1.6 Å away from the defect's site. At a charge of −1, it has 1 H at 3.06 Å and 6 Rb at 3.07 to 3.91 Å, where O had 1 H at 0.97 Å and 5 Rb at 2.68 to 2.91 Å, and lies 0.6 Å off the site, and one H atom has moved 2.1 Å away from the defect's site.", "The charge 0 is stable by only 0.09 eV, which is within this method's error, so it may not be stable at all. HSE06 often makes so wide a gap too narrow, by a few tenths of an eV or, in the widest, by over 2 eV, so levels may lie further from one edge or both than is given, and one just inside the true gap may be missed."], "on_the_method": {"known_error": "This sort of defect wasn't checked systematically, but donors' levels deeper than 0.1 eV were 0.3 eV from measured ones on average, and anion vacancies' 0.5 eV."}}, "run_times": {"this_property": ["Our DFT code, r²SCAN single point, 2 runs (10 atoms): 7 s (36 k-points) and 13 s (144 k-points) on 4 vCPUs (AMD EPYC).", "Our DFT code, r²SCAN single point with band energies (10 atoms, 36 k-points, bands at 96 k-points): 9 s on 16 vCPUs (AMD EPYC).", "Our DFT code, r²SCAN single point with band energies (10 atoms, 36 k-points, bands at 37 k-points): 7 s on 4 vCPUs (AMD EPYC).", "Our DFT code, HSE06 single point with band energies (10 atoms, 30 k-points, bands at 3 k-points): 73 s on 16 vCPUs (Intel Xeon).", "Our DFT code, r²SCAN single point with band energies (10 atoms, 80 k-points, bands at 4 k-points): 9 s on 4 vCPUs (Intel Xeon).", "Our DFT code, r²SCAN DFPT Γ-point phonons, permittivity and Born charges with their ground state (10 atoms, 36 k-points, further k-points of its own for the field's response): 23 s on 16 vCPUs (Intel Xeon).", "pydefect, finite-size charge corrections, 12 runs: 2 to 3 s each on 4 vCPUs (AMD EPYC), summing to 31 s.", "Its runs, timed or not, include those on the perfect crystal, and the semilocal search for the defect's structures."]}}